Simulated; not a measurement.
{"formula": "Ag3CuS2", "space_group": "R-3m", "property": "spin–orbit splittings at the band edges", "method": {"name": "r²SCAN with spin–orbit coupling", "program": "dft", "known_error": "In our tests on 11 semiconductors with no atom heavier than tellurium, r²SCAN's split-off energies were typically 5% under the measured ones (in Carrier and Wei, arXiv:cond-mat/0403409), while its gaps are usually too narrow, and its spin splittings have had only one test against measurement (Sakano et al., arXiv:1205.3005)."}, "notes": ["The bands, and so the gap, were made self-consistent with spin–orbit coupling, with no atom moved.", "The crystal has an inversion, which with time reversal keeps every level twofold, so no band's spins are split.", "The remaining notes are on the crystal's structure and ground state.", "r²SCAN+rVV10 puts Cu's and Ag's filled d levels too high, so such a compound's gap is typically 0.6 to 1.1 eV too narrow, and can close."], "caution": "The crystal's structure or ground state is in some doubt; see the notes after the results.", "structure": {"cell": {"a": 7.839, "c": 8.024}, "sites": [["Ag", "9d", 0.5, 0, 0.5], ["Cu", "3b", 0, 0, 0.5], ["S", "6c", 0, 0, 0.2387]], "relaxed_in": "r²SCAN+rVV10", "starting_structure": "a calculated one from the Alexandria database"}, "values": {"r²SCAN_gap_without_the_coupling_eV": 1.71, "r²SCAN_gap_with_the_coupling_eV": 1.66, "valence_top_at": "Γ", "conduction_bottom_at": "Γ", "valence_spin_splitting_meV": 0, "valence_spin_splitting_coefficient_α_eV_Å": 0, "conduction_spin_splitting_meV": 0, "conduction_spin_splitting_coefficient_α_eV_Å": 0}, "measured": ["Measured on Ag3CuS2 (tetragonal, I41/amd): band gap 1.05 eV (298 K, direct, approximate value).", "Measured on Ag3CuS2 (jalpaite, I41/amd): band gap 1.05 eV (298 K, direct)."], "ground_state": {"method": "r²SCAN+rVV10", "program": "dft", "energy_above_hull_meV_per_atom": 114, "magnetic_order": "none"}, "notes_on_the_results": {"notes": ["Without the coupling, neither edge is a threefold level that lies clear of the other bands, so no split-off energy is given.", "The remaining notes are on the crystal's structure and ground state.", "Another structure of this formula, one from the Materials Project in space group I4_1/a, lies 95 meV per atom below the crystal."]}, "run_times": {"this_property": ["r²SCAN single point, 2 runs (6 atoms): 6 s (80 k-points) and 8 s (7×7×7 k-mesh) on 4 vCPUs (AMD EPYC).", "r²SCAN single point with band energies, 2 runs (6 atoms, 80 k-points): 5 s (bands at 3 k-points) and 9 s (bands at 69 k-points) on 4 vCPUs (AMD EPYC).", "r²SCAN+SOC single point with band energies (6 atoms, 80 k-points, with a search for the band edges over many further k-points): 7 s on 16 vCPUs (AMD EPYC).", "Together these used 3.7 vCPU-minutes."]}}